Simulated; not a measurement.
{"series": "Grain boundaries in Pd (fcc): twist on (111)", "what_changes": "the twist angle", "about": "These values are gathered from the members' own records, and the series may have further members that aren't given here. A pair of members is compared in the methods that have both. The methods disagree on it if two put it in opposite orders, each by more than any stated margin, and it's otherwise too close to tell if one is within that margin. Signs are counted likewise. A percentage is null where the mean size is within the margin. Agreement between methods doesn't show that they're right.", "quantities": [{"quantity": "the boundary's energy, in J/m²", "methods_and_checks": ["DFT at 0 K in the DFT code, on the lowest form that a search with potentials found, but for any that was set aside. The parted faces keep the boundary's repeat, with no larger reconstruction, and may keep part of the boundary. This sort missed its lab check, of clean boundaries in metals. The median of three of our higher-energy boundaries stood for a polycrystal. The energies were measured hot, and ours are at 0 K. Works of separation are unchecked."], "members": [{"member": "38.2°, Σ7 (111) twist boundary"}, {"member": "60.0°, Σ3 (111)[1-10] symmetric tilt boundary"}]}, {"quantity": "the work of separation, in J/m²", "methods_and_checks": ["DFT at 0 K in the DFT code, on the lowest form that a search with potentials found, but for any that was set aside. The parted faces keep the boundary's repeat, with no larger reconstruction, and may keep part of the boundary. This sort missed its lab check, of clean boundaries in metals. The median of three of our higher-energy boundaries stood for a polycrystal. The energies were measured hot, and ours are at 0 K. Works of separation are unchecked."], "members": [{"member": "38.2°, Σ7 (111) twist boundary"}, {"member": "60.0°, Σ3 (111)[1-10] symmetric tilt boundary"}]}, {"quantity": "the excess volume, in Å³/Å²", "methods_and_checks": ["DFT at 0 K in the DFT code, on the lowest form that a search with potentials found, but for any that was set aside. The parted faces keep the boundary's repeat, with no larger reconstruction, and may keep part of the boundary. This sort missed its lab check, of clean boundaries in metals. The median of three of our higher-energy boundaries stood for a polycrystal. The energies were measured hot, and ours are at 0 K. Works of separation are unchecked."], "members": [{"member": "38.2°, Σ7 (111) twist boundary"}, {"member": "60.0°, Σ3 (111)[1-10] symmetric tilt boundary"}]}]}